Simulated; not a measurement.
{"fragment": "Ti(CH3CH(CH3)O)2(NH2)", "formula": "TiC6H16NO2", "face": "TiN(100)", "about": "Part of a network of reactions for the thermal atomic layer deposition of TiN on itself. The slab was cut from the crystal at rev-vdW-DF2's lattice (a = 4.230 Å), and is 6.4 Å thick, with its lowest 50% of atoms held and N and Ti outermost. In rev-vdW-DF2 it had the lowest surface energy of 6 endings with the film's own formula, of 6 low-index faces that aren't polar, each in its smallest cell. In rev-vdW-DF2's tests of this slab with Cl, CO and an adatom, a finer k-mesh than the energies' moved an energy of adsorption by up to 0.03 eV (1.4%), a wider cell (where the site was the same) by 0.010 eV (0.5%), and more held layers by 0.12 eV (6.2%), where the percentages are of those energies' mean size. Its low work function can bring the program's warning of density in the vacuum, but 7.5 Å more vacuum moved the energies of NH₃, NH₂ and Br by under 0.001 eV (0.1% of their binding). Vibrations are taken on a rigid slab, so by the reduced mass the stretch of a bond to one of its N, other than H's, can be a quarter or more too low.", "method": "Plane-wave PAW DFT. rev-vdW-DF2 made the structures and vibrations, from starts that learned potentials proposed, and r²SCAN+rVV10, optB88-vdW and RPBE are single points on those structures. optB88-vdW is close kin to rev-vdW-DF2, so their agreement shows little, and RPBE has no dispersion, so it binds large fragments too weakly. A star marks what is adsorbed. Each fragment is alone in its cell on a clean face, where a film that grows is crowded and rough. Energies are electronic, with no zero-point energy unless they say so. The slab is Ti60N60, with its lowest 60 atoms held, in a cell of 1.34 nm² by 25 Å, with a dipole correction. Its k-mesh is 2×2 shifted for structures and 2×2 shifted for energies, which are extrapolated from a Gaussian smearing of 0.2 eV. Each energy had a search for lower electronic states. rev-vdW-DF2's also tested for a magnet, and the other methods have spin only where it found one. Free molecules and solids were relaxed in rev-vdW-DF2 too, in cells and meshes of their own, and each method has one cutoff for them and the slab. Atoms count as bonded within 1.22 times the sum of their covalent radii plus 0.1 Å, and hollows of different stacking aren't told apart. Wavenumbers are with the slab held still, so by the reduced mass the stretch of a bond to one of its atoms is too low, by up to about half where that atom is much the lighter.", "search": "The learned potential PET-MAD relaxed 112 starts, which were made by docking it at random sites. It then tried 96 changes to the lowest. Another learned potential relaxed 144 more starts. DFT relaxed 4 of the proposed structures.", "known_errors": ["Against 9 binding energies of H, O and small molecules on Ru, Rh and Ir, derived from measurements, the mean absolute error was 0.33 eV (29% of the mean size) in rev-vdW-DF2, 0.49 (43%) in r²SCAN+rVV10, 0.33 (29%) in optB88-vdW and 0.29 (25%) in RPBE. In rev-vdW-DF2, all of them were too strong. RPBE's error is mostly that of NH₃ and two alkanes, which it binds too weakly or not at all. In rev-vdW-DF2, 7 differences between them of over 0.2 eV (0.61 on average) were 25% off, and 100% had the right sign. So rev-vdW-DF2 missed our pass mark (0.2 eV and 25%, with differences under 50% off and 85% right in sign). Trends between faces are barely tested. No measured case had a halogen, a precursor or a large ligand, or was on Mo or a compound.", "In all 26 whole reactions that were checked against tabulated enthalpies (of metal halides, carbonyls and RuO₄), all four methods put the way from the gaseous precursor to the film too far uphill, by a mean 1.6 to 1.9 eV a molecule (47% to 57% of the mean size). Their spread doesn't show this error, and how it's shared among the steps is unknown.", "A random 75 early fragments were searched again, about three times as hard and from another seed. In rev-vdW-DF2 that found a state over 0.1 eV lower (3% of a mean formation energy) in 6 of them, by at most 0.8 eV. The larger ones among them had had about 50 to 65 starts on PET-MAD, where later ones have 112."], "formation_energy_eV": {"reaction": "Ti(solid) + 6 CH4(g) + 2 H2O(g) + NH3(g) → Ti(CH3CH(CH3)O)2(NH2)* + 7.5 H2(g)", "rev-vdW-DF2": -0.64, "r²SCAN+rVV10": -0.64, "optB88-vdW": -1.14, "RPBE": 2.6, "range": "3.74 eV, 298% of their mean size (0.50 eV without RPBE)", "signs": "differ, but only by RPBE's"}, "in_rev-vdW-DF2": {"bonded": "Ti to 1 N and 4 Ti; O to 1 Ti (×2); N to 1 Ti", "bonds_to_the_slab_Å": {"Ti1–N(s)": [1.92], "Ti1–Ti(s)": [2.72, 2.91, 2.99, 3.26], "O12–Ti(s)": [2.2], "O23–Ti(s)": [2.13], "N24–Ti(s)": [2.27]}, "own_bonds_Å": {"C2–C6": 1.52, "C6–C8": 1.52, "Ti1–O12": 1.93, "C6–O12": 1.43, "C13–C17": 1.52, "C17–C19": 1.52, "Ti1–O23": 1.91, "C17–O23": 1.43, "Ti1–N24": 2.05}, "bader_charge_e": -0.21, "bader_charges_e": {"Ti1": 1.75, "C2": 0.02, "C6": 0.53, "C8": 0.01, "O12": -1.18, "C13": 0.02, "C17": 0.52, "C19": 0.03, "O23": -1.16, "N24": -1.29}, "work_function_eV": {"clean": 3.18, "with_it": 2.63}, "d_band_centre_of_the_bonded_atoms_when_clean_eV": 0.79, "moment_of_the_cell_μB": 0.53, "largest_move_of_a_slab_atom_Å": 0.15, "wavenumbers_cm-1": "47 49 59 66 73 89 120 128 140 144 161 184 199 223 230 259 267 274 321 345 359 402 409 478 485 503 511 521 542 598 612 826 830 892 894 909 912 938 952 1097 1107 1115 1117 1143 1147 1290 1303 1310 1321 1337 1340 1354 1357 1414 1424 1427 1429 1437 1437 1446 1451 1473 2817 2875 2919 2921 2927 2935 2977 2984 2992 3001 3003 3007 3009 3017 3359 3450", "poses_and_their_eV_above_it_on_the_structures_mesh": [["Ti to 1 N and 4 Ti; O to 1 Ti (×2); N to 1 Ti", 0.0], ["Ti to 1 N and 4 Ti; O to 1 Ti; N to 1 Ti", 0.05]], "structure_Å": "Ti1 0.00 0.00 1.92; C2 3.15 -2.22 3.52; H3 3.46 -3.08 4.13; H4 3.22 -1.31 4.13; H5 3.83 -2.13 2.66; C6 1.72 -2.41 3.02; H7 1.66 -3.35 2.44; C8 0.71 -2.49 4.16; H9 0.93 -3.34 4.83; H10 -0.31 -2.63 3.76; H11 0.73 -1.57 4.77; O12 1.37 -1.34 2.15; C13 2.00 1.82 4.24; H14 2.47 2.49 4.97; H15 1.20 1.26 4.76; H16 2.75 1.10 3.89; C17 1.43 2.59 3.06; H18 2.25 3.14 2.55; C19 0.36 3.60 3.48; H20 -0.46 3.09 4.01; H21 0.79 4.37 4.15; H22 -0.07 4.11 2.60; O23 0.88 1.69 2.10; N24 -1.92 0.66 2.23; H25 -2.68 0.03 2.49; H26 -2.04 1.54 2.73; Ti(s) -2.09 0.89 -0.02; Ti(s) 0.91 1.66 -0.03; Ti(s) -1.36 -2.13 -0.14; Ti(s) 1.67 -1.36 -0.04; N(s) -0.21 -0.24 0.03"}, "run_times": ["a search for a fragment's poses with the learned potential PET-MAD (146 atoms): 1,172 s on 16 vCPUs (AMD EPYC).", "relaxations with a learned potential, and not DFT (146 atoms): 30 s on one shared H100.", "rev-vdW-DF2 relaxation of a slab, 5 runs (120 to 146 atoms): 53 to 3,145 s each on 16 vCPUs (AMD EPYC, Intel Xeon).", "rev-vdW-DF2 single point on a slab, with a search for lower electronic states, 3 runs (120 to 146 atoms): 85 to 949 s each on 16 vCPUs (AMD EPYC, Intel Xeon).", "r²SCAN+rVV10 single point on a slab, with a search for lower electronic states, 2 runs (120 to 146 atoms): 297 to 696 s each on 16 vCPUs (AMD EPYC, Intel Xeon).", "optB88-vdW single point on a slab, with a search for lower electronic states, 2 runs (120 to 146 atoms): 63 to 459 s each on 16 vCPUs (AMD EPYC, Intel Xeon).", "RPBE single point on a slab, with a search for lower electronic states, 2 runs (120 to 146 atoms): 45 to 321 s each on 16 vCPUs (AMD EPYC, Intel Xeon).", "rev-vdW-DF2 force constants of an adsorbate by finite differences in the DFT code, 5 runs (146 atoms): 1,130 to 2,298 s each on 16 vCPUs (AMD EPYC, Intel Xeon)."]}